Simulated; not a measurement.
{"material": "P6/mmm YSi₂(10-11) on Pm-3m PrB₆(111)", "family": "joints between two conductors", "design": {"substrate": "PrB6", "film": "YSi2 P6/mmm", "fit": 1}, "method": "One abrupt interface between two stoichiometric slabs in vacuum, at 0 K, with the film strained to the substrate. Indices are on the axes of each space group's standard setting. Each crystal was relaxed beforehand in r²SCAN+rVV10 in VASP. The learned potential PET-MAD ranked its faces and endings, and with D3 chose the arrangement, and but for magnetic metals and some other magnets set the film's thinning and inner displacements and each slab's far face, which DFT holds as they are. r²SCAN+rVV10 in our DFT code (PAW, 480 eV, dipole correction) relaxed up to 6 Å on each side of the interface, and the same atoms of each slab alone, for up to three pairs of endings. The values are those of the pair with the highest work of separation less the cost of its two cuts, which is the potential's less what the bare slabs gain in DFT.", "check_against_measurements": {"summary": "The works were compared with published values for 30 pairs. The 6 pairs of solid elements, whose values rest on estimated surface energies, were 0.27 J/m² off (root mean square), but the 24 of a metal on a carbide, nitride or boride, mostly measured as liquid drops and then raised by 28% (the median by which the solid metals' calculated surface energies exceed their liquids' measured surface tensions), were 1.3 J/m² too high on average, and their differences hardly beat predicting none (1.15 against 1.26 J/m²). The work functions of 41 faces, nearly all of elements, were 0.31 eV off, and 0.11 eV too low on average. Works between other compounds, and the distance, are unchecked. About a fifth of the library was added after this comparison: most of its magnets, ordered alloys and semimetals, every crystal of over 24 atoms, and those with Pr, Nd or a noble gas.", "properties": {"work of separation": {"bar": "missed, with an error in a change of 1.18 J/m², against a bar of 0.45 and 1.44 for predicting no change", "least_change_taken_as_resolved": "1.45 J/m²"}, "contact potential": {"bar": "missed, with an error in a change of 0.41 eV, against a bar of 0.30 and 0.82 for predicting no change", "least_change_taken_as_resolved": "0.45 eV"}}}, "warnings": ["The 4f electrons of Pr are held in the core, as for a trivalent atom, by pslibrary's PAW files with an added f projector that was set by agreement with VASP.", "Nothing tests how far the two crystals would react in time, or whether this interface could be grown. Other faces, endings or oxygen contents can give very different values."], "substrate": {"formula": "PrB6", "space_group": "Pm-3m", "lattice_lengths_A": [4.135, 4.135, 4.135], "face": "(111)", "cells_in_the_ending": 1, "outer_planes_before_relaxing": "B₃, Pr at 0.5 Å, B₃ at 1.0 Å, B₃ at 2.4 Å", "on_the_relaxed_bare_face": "each element's outermost atom lies at a depth of 0.0 Å for B and 0.5 Å for Pr", "bare_work_function_eV": 4.02}, "film": {"formula": "YSi2", "space_group": "P6/mmm", "lattice_lengths_A": [4.067, 4.067, 3.975], "face": "(10-11)", "cells_in_the_ending": 1, "outer_planes_before_relaxing": "Si, Y at 0.4 Å, Si at 0.9 Å, Si at 2.6 Å", "on_the_relaxed_bare_face": "each element's outermost atom lies at a depth of 0.0 Å for Si and 0.8 Å for Y", "note": "The lattice lengths are the unstrained crystal's, and the bare levels the strained film's.", "bare_work_function_eV": 4.15}, "fit": "6 cells of YSi₂(10-11) on 4 of PrB₆(111), with [10-1-2] along [1-21], in 118.5 Å² and 230 atoms; the film is strained by −4.1% and −4.6% in the plane and +5.7% along its normal", "values": {"work_of_separation_J_per_m2": 1.33, "shortest_distance_across_A": 2.0, "contact_potential_eV": 0.13}, "standard_errors": {}, "definitions": {"work_of_separation_J_per_m2": "The energy to part the interface into two relaxed slabs, with the film still strained.", "shortest_distance_across_A": "The shortest distance between an atom of the substrate and one of the film.", "contact_potential_eV": "The film's work function less the substrate's, on the bare faces that join."}, "search": ["the learned potential PET-MAD, with D3's dispersion, relaxed 32 placings, and has a work of separation of 1.42 J/m² for this one", "PrB₆ ends, before relaxing and in one cell of its face, in B₃, Pr at 0.5 Å, B₃ at 1.0 Å, B₃ at 2.4 Å", "YSi₂ ends, before relaxing and in one cell of its face, in Si, Y at 0.4 Å, Si at 0.9 Å, Si at 2.6 Å", "the potential has no spin, and was given La in place of Pr"], "other_endings": [], "bonding": "shortest distance across 2.00 Å (Si–B, the film's atom first); contacts within 1.17 times their covalent radii and 0.7 Å of both atoms' shortest: Si–B 7.6 per nm² at 2.00–2.23 Å, Y–B 7.6 per nm² at 2.63–2.91 Å, Si–Pr 3.4 per nm² at 2.91–3.54 Å", "structure": {"cell_A": [[0.0, 10.129, 0.0], [-11.696, 0.0, 0.0], [0.0, 0.0, 38.4]], "symbols": "B B B Pr B B B B B B Pr B B B B B B Pr B B B B B B Pr B B B B B B Pr B B B B B B Pr B B B B B B Pr B B B B B B Pr B B B B B B Pr B B B B B B Pr B B B B B B Pr B B B B B B Pr B B B B B B Pr B B B B B B Pr B B B B B B Pr B B B B B B Pr B B B B B B Pr B B B B B B Pr B B B B B B Pr B B B B B B Pr B B B Si Y Si Si Y Si Si Y Si Si Y Si Si Y Si Si Y Si Si Y Si Si Y Si Si Y Si Si Y Si Si Y Si Si Y Si Si Y Si Si Y Si Si Y Si Si Y Si Si Y Si Si Y Si Si Y Si Si Y Si Si Y Si Si Y Si Si Y Si Si Y Si Si Y Si Si Y Si Si Y Si Si Y Si Si Y Si Si Y Si", "substrate_atoms": 140, "positions_from_the_learned_potential_A": [[-0.81, 0.46, 6.97], [-2.92, 4.14, 6.97], [-5.04, 0.46, 6.97], [-5.86, 3.38, 7.38], [-2.06, 1.19, 7.71], [-2.92, 2.68, 7.7], [-3.78, 1.19, 7.71], [-3.79, 2.19, 9.19], [-2.92, 0.69, 9.19], [-2.06, 2.19, 9.19], [-5.85, 10.12, 9.74], [-4.97, 2.87, 10.16], [-5.85, 4.39, 10.16], [-6.73, 2.87, 10.16], [-6.72, 3.88, 11.61], [-5.85, 2.37, 11.61], [-4.97, 3.88, 11.6], [-2.92, 1.69, 12.12], [-7.89, 4.56, 12.59], [-5.84, 1.02, 12.59], [-3.81, 4.56, 12.59], [-0.89, 0.5, 14.02], [-2.93, 4.05, 14.03], [-4.97, 0.53, 14.03], [-5.82, 3.36, 14.62], [-2.04, 1.19, 15.03], [-2.9, 2.7, 15.04], [-3.78, 1.2, 15.03], [-3.76, 2.19, 16.53], [-2.91, 0.67, 16.48], [-2.0, 2.18, 16.49], [-5.79, 0.05, 16.85], [-5.0, 2.9, 17.36], [-5.85, 4.37, 17.29], [-6.7, 2.88, 17.27], [-3.73, 5.53, 6.97], [-5.84, 9.2, 6.97], [-7.96, 5.53, 6.97], [-8.78, 8.44, 7.38], [-4.99, 6.26, 7.71], [-5.85, 7.74, 7.7], [-6.71, 6.26, 7.71], [-6.72, 7.26, 9.19], [-5.85, 5.75, 9.19], [-4.98, 7.25, 9.19], [-8.77, 5.06, 9.74], [-7.89, 7.94, 10.16], [-8.77, 9.46, 10.16], [-9.65, 7.94, 10.16], [-9.65, 8.95, 11.61], [-8.77, 7.43, 11.61], [-7.9, 8.95, 11.6], [-5.85, 6.75, 12.12], [-10.82, 9.62, 12.59], [-8.77, 6.08, 12.58], [-6.72, 9.63, 12.6], [-3.81, 5.59, 14.01], [-5.85, 9.15, 14.05], [-7.89, 5.59, 14.0], [-8.78, 8.43, 14.62], [-4.98, 6.3, 15.0], [-5.85, 7.8, 15.05], [-6.72, 6.29, 14.99], [-6.74, 7.25, 16.49], [-5.85, 5.74, 16.42], [-4.98, 7.26, 16.5], [-8.71, 5.11, 16.76], [-7.97, 7.85, 17.46], [-8.79, 9.42, 17.36], [-9.64, 7.98, 17.29], [-6.65, 0.46, 6.97], [-8.77, 4.14, 6.97], [-10.89, 0.46, 6.97], [-0.01, 3.38, 7.38], [-7.91, 1.19, 7.71], [-8.77, 2.68, 7.7], [-9.63, 1.19, 7.71], [-9.64, 2.19, 9.19], [-8.77, 0.69, 9.19], [-7.91, 2.19, 9.19], [-11.69, 10.12, 9.74], [-10.82, 2.87, 10.16], [-0.0, 4.39, 10.16], [-0.88, 2.87, 10.16], [-0.87, 3.88, 11.61], [-11.7, 2.37, 11.61], [-10.82, 3.88, 11.6], [-8.77, 1.69, 12.12], [-2.05, 4.55, 12.59], [-0.01, 1.01, 12.59], [-9.65, 4.56, 12.58], [-6.73, 0.53, 14.01], [-8.78, 4.06, 14.01], [-10.83, 0.5, 14.02], [-0.01, 3.36, 14.62], [-7.93, 1.2, 14.96], [-8.82, 2.7, 14.99], [-9.68, 1.19, 15.01], [-9.67, 2.18, 16.47], [-8.76, 0.66, 16.42], [-7.9, 2.2, 16.39], [-0.01, 10.06, 16.82], [-10.8, 2.81, 17.6], [-11.65, 4.31, 17.33], [-0.86, 2.88, 17.54], [-9.58, 5.53, 6.97], [-11.69, 9.2, 6.97], [-2.12, 5.53, 6.97], [-2.93, 8.44, 7.38], [-10.84, 6.26, 7.71], [-11.7, 7.74, 7.7], [-0.86, 6.26, 7.71], [-0.87, 7.26, 9.19], [-0.0, 5.75, 9.19], [-10.83, 7.25, 9.19], [-2.92, 5.06, 9.74], [-2.05, 7.94, 10.16], [-2.93, 9.46, 10.16], [-3.8, 7.94, 10.16], [-3.8, 8.95, 11.61], [-2.92, 7.43, 11.61], [-2.05, 8.95, 11.6], [-11.7, 6.75, 12.12], [-4.97, 9.63, 12.61], [-2.93, 6.08, 12.59], [-0.88, 9.62, 12.59], [-9.65, 5.58, 14.01], [-0.01, 9.1, 14.02], [-2.05, 5.56, 14.02], [-2.91, 8.44, 14.62], [-10.83, 6.24, 14.99], [-0.02, 7.74, 14.98], [-0.88, 6.22, 14.99], [-0.89, 7.23, 16.45], [-11.68, 5.71, 16.44], [-10.83, 7.25, 16.45], [-2.99, 5.09, 16.77], [-2.09, 7.95, 17.31], [-2.91, 9.39, 17.37], [-3.76, 7.85, 17.51], [-7.89, 3.67, 31.43], [-9.84, 5.74, 30.59], [-9.83, 2.84, 30.46], [-7.89, 6.57, 28.52], [-7.89, 3.63, 28.08], [-9.84, 5.78, 27.57], [-9.84, 4.2, 25.86], [-7.89, 6.38, 25.34], [-7.89, 3.49, 24.83], [-7.8, 1.95, 23.07], [-9.78, 4.14, 22.66], [-7.8, 6.26, 21.82], [-8.02, 4.57, 20.18], [-5.94, 6.65, 19.06], [-10.14, 4.07, 19.12], [-9.84, 8.73, 31.43], [-0.09, 0.68, 30.59], [-0.09, 7.9, 30.46], [-9.84, 1.51, 28.52], [-9.84, 8.69, 28.08], [-0.09, 0.72, 27.57], [-0.09, 9.26, 25.86], [-9.84, 1.31, 25.34], [-9.84, 8.55, 24.83], [-9.72, 7.0, 23.05], [-0.08, 9.17, 22.67], [-9.77, 1.25, 22.11], [-9.79, 9.81, 20.43], [-8.43, 1.74, 18.91], [-0.11, 9.01, 19.58], [-0.09, 3.67, 31.43], [-2.04, 5.74, 30.59], [-2.04, 2.84, 30.46], [-0.09, 6.57, 28.52], [-0.09, 3.63, 28.08], [-2.04, 5.78, 27.57], [-2.04, 4.2, 25.86], [-0.09, 6.38, 25.34], [-0.09, 3.49, 24.83], [-0.07, 1.92, 23.14], [-2.1, 4.1, 22.63], [-0.08, 6.28, 22.22], [-0.12, 4.74, 20.51], [-9.86, 6.93, 19.92], [-1.82, 3.96, 19.18], [-2.04, 8.73, 31.43], [-3.99, 0.68, 30.59], [-3.99, 7.9, 30.46], [-2.04, 1.51, 28.52], [-2.04, 8.69, 28.08], [-3.99, 0.72, 27.57], [-3.99, 9.26, 25.86], [-2.04, 1.31, 25.34], [-2.04, 8.55, 24.83], [-2.11, 7.0, 23.08], [-4.05, 9.19, 22.63], [-2.07, 1.19, 22.2], [-2.1, 9.82, 20.42], [-0.11, 1.83, 20.1], [-3.97, 9.01, 19.21], [-3.99, 3.67, 31.43], [-5.94, 5.74, 30.59], [-5.94, 2.84, 30.46], [-3.99, 6.57, 28.52], [-3.99, 3.63, 28.08], [-5.94, 5.78, 27.57], [-5.94, 4.2, 25.86], [-3.99, 6.38, 25.34], [-3.99, 3.49, 24.83], [-4.08, 1.92, 23.07], [-5.93, 4.12, 22.55], [-4.06, 6.3, 21.96], [-3.98, 4.73, 20.24], [-2.05, 6.92, 19.92], [-6.06, 3.62, 19.12], [-5.94, 8.73, 31.43], [-7.89, 0.68, 30.59], [-7.88, 7.9, 30.46], [-5.94, 1.51, 28.52], [-5.94, 8.69, 28.08], [-7.89, 0.72, 27.57], [-7.89, 9.26, 25.86], [-5.94, 1.31, 25.34], [-5.94, 8.55, 24.83], [-5.97, 7.01, 23.08], [-7.84, 9.2, 22.66], [-5.97, 1.23, 21.83], [-5.97, 9.83, 20.06], [-3.87, 1.88, 19.84], [-7.92, 8.97, 19.19]], "relaxed_positions_A": [[-0.81, 0.46, 6.97], [-2.92, 4.14, 6.97], [-5.04, 0.46, 6.97], [-5.86, 3.38, 7.38], [-2.06, 1.19, 7.71], [-2.92, 2.68, 7.7], [-3.78, 1.19, 7.71], [-3.79, 2.19, 9.19], [-2.92, 0.69, 9.19], [-2.06, 2.19, 9.19], [-5.85, 10.12, 9.74], [-4.97, 2.87, 10.16], [-5.85, 4.39, 10.16], [-6.73, 2.87, 10.16], [-6.72, 3.88, 11.61], [-5.85, 2.37, 11.61], [-4.97, 3.88, 11.6], [-2.92, 1.69, 12.12], [-7.89, 4.56, 12.58], [-5.84, 1.02, 12.57], [-3.81, 4.56, 12.58], [-0.88, 0.5, 14.0], [-2.93, 4.04, 14.01], [-4.96, 0.52, 14.01], [-5.85, 3.37, 14.64], [-2.03, 1.17, 14.99], [-2.9, 2.7, 14.99], [-3.79, 1.19, 14.99], [-3.76, 2.18, 16.47], [-2.91, 0.65, 16.43], [-2.01, 2.18, 16.46], [-5.79, 0.07, 16.79], [-4.97, 2.89, 17.35], [-5.81, 4.36, 17.27], [-6.68, 2.87, 17.28], [-3.73, 5.53, 6.97], [-5.84, 9.2, 6.97], [-7.96, 5.53, 6.97], [-8.78, 8.44, 7.38], [-4.99, 6.26, 7.71], [-5.85, 7.74, 7.7], [-6.71, 6.26, 7.71], [-6.72, 7.26, 9.19], [-5.85, 5.75, 9.19], [-4.98, 7.25, 9.19], [-8.77, 5.06, 9.74], [-7.89, 7.94, 10.16], [-8.77, 9.46, 10.16], [-9.65, 7.94, 10.16], [-9.65, 8.95, 11.61], [-8.77, 7.43, 11.61], [-7.9, 8.95, 11.6], [-5.85, 6.75, 12.12], [-10.82, 9.62, 12.57], [-8.77, 6.08, 12.57], [-6.72, 9.62, 12.58], [-3.81, 5.58, 14.0], [-5.85, 9.13, 14.03], [-7.89, 5.59, 14.0], [-8.76, 8.45, 14.62], [-4.97, 6.28, 14.98], [-5.85, 7.8, 15.02], [-6.73, 6.28, 14.98], [-6.75, 7.25, 16.47], [-5.85, 5.74, 16.39], [-4.97, 7.25, 16.47], [-8.72, 5.11, 16.74], [-7.99, 7.81, 17.48], [-8.81, 9.42, 17.35], [-9.65, 7.98, 17.27], [-6.65, 0.46, 6.97], [-8.77, 4.14, 6.97], [-10.89, 0.46, 6.97], [-0.01, 3.38, 7.38], [-7.91, 1.19, 7.71], [-8.77, 2.68, 7.7], [-9.63, 1.19, 7.71], [-9.64, 2.19, 9.19], [-8.77, 0.69, 9.19], [-7.91, 2.19, 9.19], [-11.69, 10.12, 9.74], [-10.82, 2.87, 10.16], [-0.0, 4.39, 10.16], [-0.88, 2.87, 10.16], [-0.87, 3.88, 11.61], [-11.7, 2.37, 11.61], [-10.82, 3.88, 11.6], [-8.77, 1.69, 12.12], [-2.05, 4.55, 12.58], [0.0, 1.02, 12.58], [-9.65, 4.56, 12.57], [-6.73, 0.53, 14.0], [-8.78, 4.05, 14.0], [-10.82, 0.49, 14.01], [0.01, 3.36, 14.62], [-7.91, 1.19, 14.95], [-8.81, 2.7, 14.97], [-9.67, 1.17, 14.99], [-9.66, 2.16, 16.46], [-8.73, 0.64, 16.4], [-7.88, 2.2, 16.38], [0.01, 10.06, 16.8], [-10.82, 2.77, 17.54], [-11.63, 4.3, 17.3], [-0.87, 2.88, 17.49], [-9.58, 5.53, 6.97], [-11.69, 9.2, 6.97], [-2.12, 5.53, 6.97], [-2.93, 8.44, 7.38], [-10.84, 6.26, 7.71], [-11.7, 7.74, 7.7], [-0.86, 6.26, 7.71], [-0.87, 7.26, 9.19], [-0.0, 5.75, 9.19], [-10.83, 7.25, 9.19], [-2.92, 5.06, 9.74], [-2.05, 7.94, 10.16], [-2.93, 9.46, 10.16], [-3.8, 7.94, 10.16], [-3.8, 8.95, 11.61], [-2.92, 7.43, 11.61], [-2.05, 8.95, 11.6], [-11.7, 6.75, 12.12], [-4.96, 9.62, 12.59], [-2.93, 6.08, 12.57], [-0.88, 9.62, 12.57], [-9.65, 5.57, 13.99], [-0.01, 9.1, 14.0], [-2.05, 5.56, 14.0], [-2.94, 8.43, 14.6], [-10.82, 6.23, 14.96], [-0.01, 7.73, 14.94], [-0.88, 6.22, 14.96], [-0.88, 7.23, 16.41], [-11.68, 5.7, 16.4], [-10.82, 7.25, 16.4], [-2.98, 5.1, 16.75], [-2.07, 7.95, 17.29], [-2.89, 9.38, 17.33], [-3.74, 7.81, 17.48], [-7.91, 3.69, 31.55], [-9.86, 5.76, 30.71], [-9.86, 2.86, 30.58], [-7.91, 6.59, 28.64], [-7.91, 3.64, 28.2], [-9.86, 5.8, 27.69], [-9.86, 4.21, 25.98], [-7.91, 6.39, 25.46], [-7.91, 3.5, 24.95], [-7.83, 1.95, 23.17], [-9.82, 4.13, 22.74], [-7.81, 6.22, 21.83], [-8.05, 4.55, 20.17], [-5.93, 6.72, 19.05], [-10.19, 4.06, 19.07], [-9.86, 8.75, 31.55], [-0.12, 0.7, 30.71], [-0.11, 7.92, 30.58], [-9.86, 1.53, 28.64], [-9.86, 8.71, 28.2], [-0.11, 0.73, 27.69], [-0.11, 9.28, 25.98], [-9.86, 1.33, 25.46], [-9.86, 8.57, 24.95], [-9.74, 6.99, 23.13], [-0.09, 9.18, 22.77], [-9.8, 1.27, 22.1], [-9.82, 9.76, 20.47], [-8.43, 1.74, 18.92], [-0.14, 8.98, 19.56], [-0.11, 3.69, 31.55], [-2.07, 5.76, 30.71], [-2.06, 2.86, 30.58], [-0.11, 6.59, 28.64], [-0.11, 3.64, 28.2], [-2.06, 5.8, 27.69], [-2.06, 4.21, 25.98], [-0.11, 6.39, 25.46], [-0.11, 3.5, 24.95], [-0.08, 1.94, 23.22], [-2.12, 4.12, 22.76], [-0.11, 6.28, 22.22], [-0.16, 4.72, 20.53], [-9.87, 6.89, 19.96], [-1.89, 3.92, 19.17], [-2.06, 8.75, 31.55], [-4.02, 0.7, 30.71], [-4.01, 7.92, 30.58], [-2.06, 1.53, 28.64], [-2.06, 8.71, 28.2], [-4.01, 0.73, 27.69], [-4.01, 9.28, 25.98], [-2.06, 1.33, 25.46], [-2.06, 8.57, 24.95], [-2.13, 7.01, 23.17], [-4.07, 9.18, 22.74], [-2.09, 1.2, 22.23], [-2.13, 9.79, 20.47], [-0.14, 1.82, 20.13], [-3.95, 9.05, 19.14], [-4.01, 3.69, 31.55], [-5.97, 5.76, 30.71], [-5.96, 2.86, 30.58], [-4.01, 6.59, 28.64], [-4.01, 3.64, 28.2], [-5.96, 5.8, 27.69], [-5.96, 4.21, 25.98], [-4.01, 6.39, 25.46], [-4.01, 3.5, 24.95], [-4.13, 1.92, 23.15], [-5.96, 4.16, 22.84], [-4.11, 6.3, 21.99], [-4.04, 4.7, 20.3], [-2.12, 6.89, 19.99], [-6.06, 3.66, 19.12], [-5.96, 8.75, 31.55], [-7.91, 0.7, 30.71], [-7.91, 7.92, 30.58], [-5.96, 1.53, 28.64], [-5.96, 8.71, 28.2], [-7.91, 0.73, 27.69], [-7.91, 9.28, 25.98], [-5.96, 1.33, 25.46], [-5.96, 8.57, 24.95], [-6.01, 7.02, 23.2], [-7.89, 9.21, 22.78], [-6.03, 1.22, 21.84], [-5.96, 9.81, 20.05], [-3.94, 1.87, 19.99], [-7.93, 8.98, 19.18]], "largest_force_eV_per_A": 0.036}, "run_times": ["structure search with the learned potential PET-MAD and D3 (230 atoms): 517 s on 16 vCPUs (AMD EPYC).", "r²SCAN+rVV10 relaxation of a slab in our DFT code, 3 runs (90 to 230 atoms): 145 to 786 s each on 16 vCPUs (Intel Xeon).", "r²SCAN+rVV10 single point of a slab in our DFT code, 3 runs (90 to 230 atoms): 146 to 449 s each on 16 vCPUs (Intel Xeon)."]}